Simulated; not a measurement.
{"formula": "Ca2ZnO3", "space_group": "Cmc2_1", "property": "band gap", "method": {"name": "HSE06, without phonons or spin–orbit coupling, but for the values that name the coupling", "program": "dft"}, "notes": ["HSE06's band edges were sought on its k-mesh, at points where the ground state's bands lie at or near their edges, and where its own levels pointed to a narrower gap. So a place that symmetry doesn't fix is usually taken from those bands, and is only rough.", "Coordinates of k are in the reciprocal axes of the conventional cell."], "values": {"band_gap_eV": 4.07, "gap_type": "indirect", "valence_top_at": "near k = (0.06, 0.43, 0.37)", "conduction_bottom_at": "Γ", "least_direct_gap_eV": 4.19, "least_direct_gap_at": "Γ", "band_gap_with_spin_orbit_eV": 4.07}, "structure": {"cell": {"a": 11.246, "b": 6.483, "c": 4.83}, "sites": [["Ca", "8b", 0.1601, 0.1772, 0], ["Zn", "4a", 0, 0.3382, 0.4701], ["O", "4a", 0, 0.3683, 0.051], ["O", "8b", 0.1536, 0.1766, 0.5095]], "relaxed_in": "r²SCAN", "starting_structure": "a calculated one from the Alexandria database"}, "ground_state": {"method": "r²SCAN", "program": "dft", "energy_above_hull_meV_per_atom": 100, "band_gap_eV": 2.97, "magnetic_order": "none"}, "notes_on_the_results": {"notes": ["Spin–orbit coupling doesn't change the gap in r²SCAN on this structure, and so is taken not to change HSE06's."], "on_the_method": {"known_error": "In our tests on crystals other than halides to which it gave 4 to 6 eV, HSE06 missed 14 measured band gaps by 0.4 eV on average, nearly always too narrow, and 28 edges of absorption by as much, either way."}}, "run_times": {"this_property": ["HSE06 single point with band energies (12 atoms, 48 k-points, bands at 1 k-point): 24 s on 16 vCPUs (AMD EPYC).", "r²SCAN+SOC single point with band energies (12 atoms, 48 k-points, with a search for the band edges over many further k-points): 41 s on 16 vCPUs (Intel Xeon).", "Together these used 17 vCPU-minutes.", "Of these, the runs added for a study of the band edges with spin–orbit coupling (methods run: r²SCAN+SOC) used 11 vCPU-minutes.", "A calculation may also rest on runs that weren't added for it."]}}